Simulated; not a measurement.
{"formula": "CaIn2As2", "space_group": "P6_3/mmc", "property": "orbital make-up of the electronic states", "method": {"name": "r²SCAN+rVV10, with Löwdin's projections of the states", "program": "our DFT code", "known_error": "In our tests on 61 crystals, our DFT code and VASP agreed within 0.05 eV on a centre and 1 point on a share nine times in ten, but another choice of orbitals often changes a share by 10 to 60% of itself, and typically moves a centre by 0.1 eV, or by 0.3 for an early metal's d and 0.7 for a metal's p."}, "notes": ["Our DFT code projects the states on free atoms' orbitals, made orthogonal by Löwdin's method, and our own script averages over energy, so counts and shares are approximate.", "A shell's centre is the mean energy of the middle 80% of its filled states, over all its element's atoms, and its marks are the means around their 10% and 90% points. Its count includes its share of the bonds, so a formally empty shell has one too.", "Energies are from the valence-band top, and states are counted down to −17 eV. A shell may have gaps between its marks, so its centre is a mean and needn't be a level. Weight in a distant band can pull a mark far out, and the centre too.", "The shares of the highest filled and the lowest empty state are means over any states that are degenerate with them. Those within 0.3 eV can differ, since a flatter band nearby can outweigh that state.", "The rest of the states lies in shells that aren't named, such as most elements' outer s, or in no orbital, as between the atoms. Most metals' empty p shells aren't projected on, so their neighbours' counts and shares take in part of that weight.", "The empty d shell of Ca is projected on for the shares, and not for the counts.", "The d shell of Ca is wide enough to take in part of the neighbours' states, so its weight in the filled states can be too high.", "These states are calculated without spin–orbit coupling, which would split In 5p."], "caution": "The crystal's structure or ground state is in some doubt; see the notes after the results.", "structure": {"cell": {"a": 4.154, "c": 17.7}, "sites": [["Ca", "2a", 0, 0, 0], ["In", "4f", "1/3", "2/3", 0.1714], ["As", "4f", "1/3", "2/3", 0.6024]], "relaxed_in": "r²SCAN+rVV10", "starting_structure": "a calculated one, made by putting other elements into a structure from the Materials Project or the Crystallography Open Database and relaxing it with the learned potential PET-OMat"}, "values": {"filled_shells": {"In 5s": {"electrons_per_atom": 1.1, "centre_eV": -6.31, "lower_mark_eV": -10.8, "upper_mark_eV": -3.1}, "In 5p": {"electrons_per_atom": 1.8, "centre_eV": null, "lower_mark_eV": null, "upper_mark_eV": -1.8}, "As 4s": {"electrons_per_atom": 1.6, "centre_eV": -11.27, "lower_mark_eV": -12.4, "upper_mark_eV": -7.7}, "As 4p": {"electrons_per_atom": 4.2, "centre_eV": -3.12, "lower_mark_eV": -6.0, "upper_mark_eV": -1.6}}, "shares_within_0.3_eV_of_the_valence_band_top_percent": {"As 4p": 68, "In 5p": 19, "In 5s": 6, "Ca 3d": 3, "As 4s": 1, "the rest": 3}, "shares_within_0.3_eV_of_the_conduction_band_bottom_percent": {"In 5s": 48, "As 4p": 14, "Ca 3d": 7, "As 4s": 7, "In 5p": 4, "the rest": 21}, "shares_of_the_highest_filled_state_percent": {"As 4p": 71, "In 5p": 23, "In 5s": 3, "As 4s": 1, "the rest": 2}, "shares_of_the_lowest_empty_state_percent": {"As 4s": 37, "In 5s": 36, "In 5p": 7, "As 4p": 6, "Ca 3d": 2, "the rest": 13}}, "ground_state": {"method": "r²SCAN+rVV10", "program": "our DFT code", "energy_above_hull_meV_per_atom": 0, "magnetic_order": "none"}, "notes_on_the_results": {"notes": ["Part of In 5p lies far down, among the s bands, which pull its lower mark down to −11.4 eV, and can pull its centre too, which comes out at −4.47 eV, so neither is given as a value.", "The remaining notes are on the crystal's structure and ground state.", "In r²SCAN+rVV10, a gap as narrow as this crystal's is often half the real one, or less."]}, "run_times": {"this_property": ["Our DFT code, r²SCAN+rVV10 single point with density of states, 2 runs (10 atoms, 192 k-points, 1,024-point k-mesh for the density of states): 16 to 31 s each on 16 vCPUs (AMD EPYC).", "Of these, the runs added for the analysis of the shells (methods run: r²SCAN+rVV10) used 4.3 vCPU-minutes.", "Of these, the runs added for the analysis of the band edges (methods run: r²SCAN+rVV10) used 8.3 vCPU-minutes.", "A calculation may also rest on runs that weren't added for it."]}}